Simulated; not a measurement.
{"material": "amorphous Al₅₃Hf₃₆Si₁₁ oxide", "nominal_atomic_percent": {"Al": 19.38, "Hf": 13.16, "O": 63.44, "Si": 4.02}, "how_its_cells_were_made": "The learned potential PET-MAD-S 1.6 cooled 6 melts of about 100 atoms (starting temperature 3900 to 4400 K) at 87 to 96 K/ps, with its pressure corrected to DFT's, to 45% of their starting temperature, and then to 300 K in a few ps. VASP, in r²SCAN+rVV10 without spin, then relaxed each glass's atoms and volume at 0 K. Springs kept the hot anions from pairing. So fast a quench leaves more disorder than a real glass has, and the composition may really crystallise or unmix.", "cell": "Number 2 of 6. One cell's values scatter about the glass's.", "atoms_in_the_cell": {"Al": 20, "Hf": 14, "O": 66, "Si": 4}, "structure": {"method": "A learned potential's quench, last relaxed in r²SCAN+rVV10 by our DFT code.", "cubic_cell_side_angstrom": 10.627, "positions_angstrom": {"Al": [[5.13, 1.32, 7.99], [1.15, 0.62, 6.4], [3.59, 1.63, 5.04], [5.22, 6.26, 8.65], [0.46, 6.68, 0.96], [3.57, 7.08, 1.63], [1.34, 8.61, 6.24], [8.72, 7.27, 2.95], [3.47, 4.13, 9.58], [7.57, 2.69, 8.59], [0.04, 2.59, 7.94], [2.79, 1.26, 9.35], [9.71, 9.84, 0.8], [7.95, 4.24, 3.76], [6.82, 6.85, 4.84], [9.65, 0.32, 8.28], [0.49, 7.03, 4.33], [2.2, 9.68, 0.74], [7.23, 0.15, 6.72], [2.53, 7.07, 9.26]], "Hf": [[3.51, 6.39, 5.41], [6.56, 8.48, 1.64], [9.02, 8.47, 6.41], [4.08, 9.12, 7.42], [5.99, 1.13, 3.36], [1.62, 1.44, 2.13], [9.44, 10.26, 3.91], [0.75, 3.56, 4.7], [3.73, 9.41, 3.89], [9.09, 2.35, 2.04], [0.61, 5.61, 7.57], [3.76, 4.23, 3.08], [5.55, 3.96, 6.05], [6.58, 5.24, 0.7]], "O": [[8.33, 9.92, 7.79], [7.81, 6.75, 1.41], [8.53, 0.85, 0.67], [2.63, 0.76, 0.43], [1.97, 8.97, 9.75], [2.36, 3.68, 0.26], [9.59, 3.56, 3.83], [4.23, 7.69, 8.95], [3.89, 0.11, 8.65], [2.26, 6.71, 0.49], [5.53, 5.7, 4.75], [0.42, 3.88, 9.1], [3.15, 8.78, 1.91], [2.5, 7.44, 7.08], [0.27, 9.93, 5.36], [8.04, 10.09, 5.32], [2.01, 8.02, 4.59], [4.75, 5.65, 7.08], [6.09, 1.48, 1.43], [3.6, 4.29, 5.11], [10.21, 10.17, 9.75], [4.47, 2.26, 6.49], [0.16, 2.49, 0.85], [10.53, 1.29, 3.21], [6.73, 3.26, 4.56], [10.56, 6.84, 2.64], [7.78, 4.18, 9.81], [6.49, 1.54, 9.51], [9.17, 2.0, 8.8], [7.0, 7.97, 3.54], [6.86, 1.82, 7.15], [7.83, 3.91, 1.98], [0.72, 7.06, 9.0], [1.31, 5.49, 4.92], [2.62, 0.39, 3.49], [1.4, 1.39, 8.27], [5.21, 4.44, 1.82], [3.41, 6.27, 3.18], [5.7, 10.21, 7.22], [2.5, 10.03, 6.46], [4.76, 0.27, 4.85], [6.91, 6.48, 9.13], [1.9, 3.32, 2.97], [10.61, 5.07, 0.69], [2.52, 5.34, 8.64], [10.29, 8.12, 0.21], [0.17, 9.14, 7.74], [4.93, 5.04, 9.89], [9.29, 5.78, 8.05], [1.87, 1.95, 5.44], [7.45, 7.39, 6.37], [4.37, 2.36, 3.56], [5.24, 7.08, 1.09], [0.2, 3.82, 6.65], [8.03, 1.11, 3.32], [8.21, 5.89, 4.12], [0.69, 10.18, 1.55], [8.75, 9.21, 2.16], [0.07, 7.18, 6.2], [7.13, 4.27, 7.49], [10.16, 1.22, 6.78], [3.96, 2.56, 9.01], [6.68, 9.78, 0.12], [5.41, 9.84, 2.71], [9.53, 8.17, 4.35], [4.51, 8.22, 5.46]], "Si": [[6.9, 0.74, 0.25], [0.74, 3.83, 0.06], [7.87, 5.31, 8.56], [0.36, 8.68, 9.36]]}}, "density": {"method": "The volume that VASP's r²SCAN+rVV10 gave after the learned potential's quench.", "known_error": "It was 4% from the measured density (root mean square) in 45 oxide glasses and dense films.", "g_per_cm3": 5.82}, "thermal_conductivity": {"method": "Calculated by the harmonic theory of Allen and Feldman, in r²SCAN+rVV10 without spin, by our plane-wave PAW DFT code. That relaxed the cell's atoms again at its volume, to 0.003 eV/Å, and found its force constants by perturbation theory, at 500 eV and Γ. They were interpolated to 4×4×4 wavevectors, with the long-ranged forces of the Born charges. A mode's diffusivity sums its couplings to the others by the heat flux, and we gave that sum's delta function a Gaussian's standard deviation of 1.3 meV, which is four spacings of the lower half of the modes. The modes have Bose–Einstein statistics, and the structure is frozen at every temperature. Anharmonicity, the long free paths of sound waves, any electrons' heat and a film's interfaces are left out.", "known_error": "It usually reads low, and it failed its check on films. For about 55 bulk oxide glasses at room temperature, it gave a median 0.8 of the measured value, and 0.65 to 1.1 for eight in ten. About a quarter of those were measured as diffusivities, which we multiplied by our own heat capacities. For 19 oxide and nitride films the median was 0.8 too, but that range was 0.5 to 1.6, and it predicted the changes between one laboratory's films no better than assuming none. In–Zn and In–Ga–Zn oxides read 0.45 to 0.75, and no oxide of Hf or Zr could be checked. Other temperatures are nearly unchecked, and the cold values can be much lower still, as Si₃N₄'s was at 100 K.", "at_300_k_w_per_m_k": 0.881, "along_x_y_and_z_at_300_k_w_per_m_k": [0.93, 0.885, 0.828], "by_temperature_w_per_m_k": {"100 K": 0.371, "150 K": 0.549, "200 K": 0.692, "250 K": 0.8, "300 K": 0.881, "400 K": 0.987, "500 K": 1.05, "600 K": 1.09}}, "dielectric_response": {"method": "Perturbation theory in r²SCAN+rVV10 by our DFT code, on a shifted 2×2×2 mesh, with the ions' part from the harmonic modes at Γ. One soft mode can dominate that part in a cell.", "known_error": "These weren't themselves checked against measurements. In 356 oxide cells both constants were a median 2% above those of a method in VASP, whose static constant erred by about 25% against measured oxides. That one was 1.6 to 1.8 times too high for five of nine films with much La or Zr, and only 0.4 to 0.6 of the four highest measured constants, those of Nb₂O₅, SrTa₂O₆, LaLuO₃ and a bismuth borate.", "electronic_dielectric_constant": 3.4, "static_dielectric_constant": 12.1, "mean_born_charges_e": {"Al": 2.89, "Hf": 4.69, "O": -2.08, "Si": 3.42}}, "run_times": ["r²SCAN+rVV10 relaxation, perturbation theory with a field and Allen–Feldman sums in our DFT code (104 atoms): 588 s on 16 vCPUs (AMD EPYC)."]}